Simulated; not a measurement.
{"formula": "C10H11ClCuN4O", "space_group": "P-1", "property": "band gap", "method": {"name": "HSE06, without phonons or spin–orbit coupling", "program": "dft", "known_error": "In our tests on nine magnetic oxides of copper, HSE06's gap was always wider than the measured one, by 1.4 eV on average."}, "notes": ["Excitations within a partly filled d shell can absorb light far below this gap.", "Coordinates of k are in the reciprocal axes of the conventional cell.", "The remaining notes are on the crystal's structure and ground state.", "r²SCAN binds monovalent Cu in halides too weakly against divalent Cu and the metal, by 0.3 to 0.5 eV for each Cu atom in our tests against measurement. So it makes the real CuCl, CuBr and CuI unstable, and halides with less Cu too stable.", "r²SCAN+rVV10 can choose the wrong magnetic order, or give one to a crystal that really has none."], "structure": {"cell": {"a": 8.15, "b": 8.847, "c": 9.267, "alpha": 65.45, "beta": 78.68, "gamma": 66.03}, "sites": [["Cu", "2i", 0.1957, 0.044, 0.3488], ["C", "2i", 0.0154, 0.2192, 0.8435], ["C", "2i", 0.014, 0.869, 0.2367], ["C", "2i", 0.1206, 0.7163, 0.0573], ["C", "2i", 0.1274, 0.6193, 0.7355], ["C", "2i", 0.2803, 0.7442, 0.04], ["C", "2i", 0.2964, 0.8384, 0.1211], ["C", "2i", 0.3127, 0.5638, 0.7114], ["C", "2i", 0.3163, 0.3788, 0.4446], ["C", "2i", 0.3405, 0.7153, 0.5968], ["C", "2i", 0.4984, 0.7484, 0.5098], ["O", "2i", 0.4039, 0.0527, 0.6982], ["N", "2i", 0.0505, 0.7926, 0.6422], ["N", "2i", 0.1666, 0.8984, 0.219], ["N", "2i", 0.1804, 0.8519, 0.5583], ["N", "2i", 0.4569, 0.9001, 0.3918], ["H", "2i", 0.0452, 0.5476, 0.8154], ["H", "2i", 0.0883, 0.08, 0.6833], ["H", "2i", 0.1027, 0.646, -0.0064], ["H", "2i", 0.1436, 0.2341, 0.8298], ["H", "2i", 0.2207, 0.3573, 0.5439], ["H", "2i", 0.2772, 0.3615, 0.3474], ["H", "2i", 0.3108, 0.5158, 0.4013], ["H", "2i", 0.3906, 0.6945, 0.9647], ["H", "2i", 0.4108, 0.4333, 0.7681], ["H", "2i", 0.4166, 0.8686, 0.1071], ["H", "2i", 0.4703, 0.9382, 0.7808], ["Cl", "2i", 0.2827, 0.2473, 0.1229]], "relaxed_in": "r²SCAN+rVV10", "starting_structure": "a measured one from the Crystallography Open Database"}, "values": {"band_gap_eV": 3.4, "gap_type": "direct", "valence_top_at": "zone-boundary point k = (0.5, 0, 0)", "conduction_bottom_at": "zone-boundary point k = (0.5, 0, 0)", "least_direct_gap_eV": 3.4, "sizes_of_the_largest_moments_within_atomic_spheres_μB": {"Cu": 0.71}}, "ground_state": {"method": "r²SCAN+rVV10", "program": "dft", "energy_above_hull_meV_per_atom": 287, "band_gap_eV": 1.5, "magnetic_order": "antiferromagnetic"}, "notes_on_the_results": {"notes": ["The conduction bands are as low at the zone-boundary point k = (0, 0.5, 0.5), to within 0.01 eV.", "The remaining notes are on the crystal's structure and ground state.", "Its volume ends 5% smaller than in the measured structure from which it began. The calculation leaves out thermal and zero-point expansion."]}, "run_times": {"this_property": ["HSE06 single point with band energies (56 atoms, 18 k-points, bands at 7 k-points, spin-polarised): 2.7 min on 32 vCPUs (Intel Xeon)."]}}